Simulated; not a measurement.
{"formula": "Ti8Co3Al4", "space_group": "P-4m2", "property": "plasma frequency and Fermi velocity", "method": {"name": "r²SCAN", "program": "The DFT code and BoltzTraP2 26.3.1", "known_error": "In our tests on 28 metals, its plasma frequencies missed the measured ones by 13% in the median and were mostly too high, most of all in the magnets Fe and FeSn, at 1.7 and 2.6 times the measured."}, "notes": ["BoltzTraP2 interpolated the bands from 243 irreducible k-points. The sums over the Fermi surface are at 300 K, without spin–orbit coupling. The plasma frequency is Drude's, unscreened. All electrons are taken to have one mean free path λ, which isn't calculated. Correlations that make electrons heavier are left out.", "These are the figures of the magnetic order that is given, and can change much with that order.", "The remaining notes are on the crystal's structure and ground state.", "r²SCAN puts the magnetic metals Cr, Fe and Co too low in energy beside many of their compounds, so one that has been made can seem unstable, most of all where that element is among its competing phases.", "r²SCAN can give a metal moments that are too large, or that the real one lacks, and can choose the wrong order."], "caution": "The crystal's structure or ground state is in some doubt; see the notes after the results.", "values": {"plasma_frequency_eV": 1.8, "rms_fermi_velocity_1e5_m_per_s": 1.73, "resistivity_times_mean_free_path_1e-16_ohm_m2": 29.1, "lowest_plasma_frequency_eV": 1.06, "highest_plasma_frequency_eV": 2.07, "resistivity_times_mean_free_path_along_best_axis_1e-16_ohm_m2": 22.4, "resistivity_times_mean_free_path_along_worst_axis_1e-16_ohm_m2": 72.9, "spin_polarisation_of_current_percent": 1}, "structure": {"cell": {"a": 4.029, "c": 14.26}, "sites": [["Ti", "2e", 0, 0, 0.25], ["Ti", "2f", 0.5, 0.5, 0.2575], ["Ti", "2g", 0, 0.5, 0.1004], ["Ti", "2g", 0, 0.5, 0.5887], ["Co", "1a", 0, 0, 0], ["Co", "1b", 0.5, 0.5, 0], ["Co", "1c", 0.5, 0.5, 0.5], ["Al", "2g", 0, 0.5, 0.3951], ["Al", "2g", 0, 0.5, 0.8926]], "relaxed_in": "r²SCAN", "starting_structure": "a calculated one from the Alexandria database"}, "ground_state": {"method": "r²SCAN", "program": "dft", "energy_above_hull_meV_per_atom": 88, "magnetic_order": "ferromagnetic", "kind_of_order_is_decided_in_this_method": false}, "notes_on_the_results": {"notes": ["The plasma frequency is 2.07 eV in the ab plane and 1.06 along c, with a root mean square of 1.80.", "The resistivity times λ is 22.4 × 10⁻¹⁶ Ω m² in the ab plane and 72.9 along c, with a harmonic mean of 29.1.", "The mean plasma frequency is 1.28 eV for the majority spin and 1.26 eV for the minority spin, which add in squares. In these sums the two spins have 0.30 and 0.34 states per eV and atom, with root-mean-square velocities of 1.81 and 1.66 × 10⁵ m/s. With one relaxation time, the current's spin polarisation is 1%, in favour of the majority spin.", "The remaining notes are on the crystal's structure and ground state.", "The magnetic order is undecided, since the lowest states are too close to rank with confidence."]}, "run_times": {"this_property": ["r²SCAN single point with band energies, 5 runs (15 atoms, 392 k-points, spin-polarised): from 50 s (bands at 243 k-points) to 2.5 min (bands at 320 k-points) on 16 vCPUs, summing to 8.0 min.", "BoltzTraP2, band interpolation and Boltzmann transport, 3 runs (15 atoms, 17 bands): from 4 s (45 irreducible k-points) to 5 s (243 irreducible k-points) on 4 vCPUs (AMD EPYC), summing to 13 s.", "Together these used 2.1 vCPU-hours."]}}